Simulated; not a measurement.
{"material": "amorphous SiO₂/largely crystalline HfO₂ with an oxide layer of 50% Tb and 50% W", "family": "dipole layers between amorphous silica and largely crystalline hafnia", "design": {"dopant": "W", "codopant": "Tb", "share": 50}, "added_cations_1e14_per_cm2": {"Tb": 3.63, "W": 3.63}, "method": "Learned potentials made this structure. NEP89 quenched the two films, and PET-MAD relaxed them, and then, with every mass set to 25 u, melted the middle of the stack at 5000 K, held it at 3200 K for 4.5 ps, cooled it to 1400 K in 9 ps and then to 100 K, and relaxed it. r²SCAN in our DFT code at 500 eV (PAW, Γ point, dipole correction) then relaxed it for up to 12 steps, towards 0.12 eV/Å. Atoms tagged 0 stayed where the potentials put them, and those tagged 2 moved as one body. The undoped stacks' and crystalline oxides' values were calculated beforehand in our DFT code, with the same PAW files. A threshold shift is the vacuum step of a blank, which is the same stack with a layer of HfO₂, less this stack's. The learned potential is poor for open 4f shells, so it melted Y in place of Tb, and only the DFT relaxation tells the two apart. There Tb is trivalent, with its 4f electrons held in the core, so their levels are left out of the gap.", "check_against_measurements": "This method missed its check: for six elements, differences between mean shifts were 0.32 V off, where 0.25 was allowed and predicting no change gives 0.44. That supports a large change's direction, and not its size. The other quantities are unchecked. No measured shift was compared for Tb. No measured shift was compared for W.", "limits": "There is no silicon channel, gate metal or fixed charge, and the layer was put at the interface by hand. The potentials have no explicit long-range electrostatics. PET-MAD's energies favour large dipoles more than r²SCAN's do, so it probably exaggerates differences between layers. The slab's free faces can set its gap. The melt's height is fixed by an assumed volume for each oxide, which the added thickness mostly repeats.", "note": "This is one small glass. Its step scatters from glass to glass by 0.6 to 1.2 V, depending on the layer, so only the mean of many is a prediction. A state's shares are as our DFT code divides it among the atoms, and another division would give other shares.", "caution": "Some of these results are doubtful; see the notes after them.", "zero_of_the_shifts": "The blank only adds HfO₂ to HfO₂, which should shift nothing, yet its vacuum step lies 0.26 ± 0.05 V from that of the stack with no layer, for an unknown cause. So the zero of these shifts is unsure by about that much, and those from the blank were mostly more negative than the measured ones. This layer's mean shift is negative from the blank and positive from the stack with no layer, so the calculation doesn't show which way it moves a threshold.", "threshold_shift_of_all_cells_V": {"mean": -0.208, "standard_error": 0.063, "cells": 125, "mean_from_the_stack_with_no_layer": 0.048}, "r2SCAN": {"vacuum_step_hafnia_less_silica_eV": -1.582, "slab_gap_eV": 2.7, "highest_filled_state_shares": {"O": 0.95, "Si": 0.02, "Hf": 0.0, "Tb": 0.02, "W": 0.01}, "lowest_empty_state_shares": {"O": 0.38, "Si": 0.01, "Hf": 0.08, "Tb": 0.01, "W": 0.53}, "threshold_shift_V": 0.786, "largest_force_left_eV_per_angstrom": 0.113, "dopants": {"Tb": {"effective_coordination_number": 5.29, "oxygen_bond_angstrom": 2.268, "share_of_its_oxygens_on_Si": 0.43, "share_of_its_oxygens_on_Hf": 0.43}, "W": {"effective_coordination_number": 4.07, "oxygen_bond_angstrom": 1.796, "share_of_its_oxygens_on_Si": 0.18, "share_of_its_oxygens_on_Hf": 0.59}}, "Si_O_Si_bridges": 42, "oxygens_on_one_Si": 12, "O_O_bonds": 0}, "structure_from_the_learned_potentials": {"cell_angstrom": [10.5, 10.5, 30.0], "elements": "O Si O O Si O O O Si O O O Si Si O O Si O O Si Si Si O O O O O O O Si Si O O Si O Si Si O Si O O O O O O O Si O O Si O Si O Si O Si O O O Si O O O Si O O Si Si O O O O O O Hf O O Hf O Hf O Hf O O Hf O O O O O O Hf O O Hf Hf O O Hf O Hf O O O O O O Hf Hf Hf O Hf O Hf Hf O Hf O O O O Hf O O O Hf Hf O O Hf O O O Hf O O Hf O O O Hf O O O Tb O O O W O Tb O Tb O O O W O Tb O W O O O O O O W O O", "tags": "11101001111001111000000001101101110011010000100011111010011010010000101122212222121121212211212111112211211111222112112211221221122212111222122111111111111111111111111111", "positions_angstrom": [[8.806, 7.523, 13.369], [10.393, 7.157, 13.358], [5.962, 6.143, 9.121], [5.727, 4.44, 7.344], [0.584, 8.677, 10.925], [9.86, 3.636, 5.944], [4.069, 10.345, 7.683], [8.745, 5.388, 10.962], [9.907, 2.135, 16.301], [6.764, 3.77, 9.613], [5.52, 2.244, 15.864], [3.89, 1.062, 5.34], [5.192, 7.603, 6.128], [5.841, 8.05, 11.097], [0.788, 4.832, 10.179], [3.144, 5.891, 9.294], [1.514, 6.062, 9.352], [2.062, 2.992, 5.693], [9.553, 6.292, 6.102], [6.739, 4.906, 8.502], [4.602, 10.347, 6.138], [10.162, 10.208, 6.57], [0.714, 2.523, 7.88], [4.682, 3.587, 5.256], [3.867, 2.398, 7.599], [7.921, 3.792, 13.641], [2.102, 1.212, 12.4], [0.279, 1.008, 5.773], [8.724, 1.993, 9.177], [8.456, 8.599, 9.417], [3.622, 2.554, 5.979], [9.62, 9.21, 10.428], [4.64, 8.077, 9.973], [8.113, 4.093, 15.322], [6.201, 0.14, 6.305], [4.479, 6.776, 8.972], [10.144, 4.78, 11.394], [0.665, 1.556, 10.262], [4.22, 1.172, 8.625], [3.288, 1.213, 9.94], [7.399, 4.626, 5.368], [4.439, 8.884, 5.43], [8.222, 4.952, 7.815], [5.248, 6.187, 5.334], [5.828, 1.398, 9.202], [1.017, 6.368, 7.81], [5.783, 4.693, 5.752], [9.318, 7.638, 8.438], [9.846, 3.243, 11.988], [8.484, 2.502, 12.593], [5.672, 6.641, 11.848], [1.99, 0.822, 10.796], [0.739, 7.199, 14.769], [8.778, 4.847, 6.269], [7.382, 7.953, 10.413], [7.301, 9.563, 6.808], [8.658, 9.953, 6.029], [9.87, 0.67, 16.983], [0.561, 8.394, 12.514], [10.303, 7.266, 7.194], [7.374, 2.176, 11.419], [10.142, 0.188, 8.124], [4.367, 7.405, 7.499], [7.172, 2.227, 9.794], [7.586, 9.566, 8.41], [0.325, 8.695, 6.54], [10.347, 1.604, 8.892], [0.586, 2.57, 6.265], [8.62, 1.08, 13.324], [6.732, 8.081, 6.405], [8.341, 7.86, 18.084], [1.106, 7.38, 10.174], [8.742, 9.36, 22.729], [5.242, 6.637, 22.929], [1.743, 8.111, 24.314], [8.928, 5.342, 19.215], [3.484, 1.715, 24.738], [10.489, 0.275, 23.208], [5.236, 4.108, 22.732], [10.489, 5.524, 23.215], [3.825, 2.537, 20.751], [5.245, 8.11, 24.319], [8.506, 2.3, 19.08], [8.784, 10.199, 19.044], [6.99, 0.273, 23.216], [8.356, 9.221, 15.618], [6.988, 1.713, 24.743], [7.24, 0.034, 21.144], [10.492, 9.406, 24.682], [1.74, 6.636, 22.926], [10.452, 7.966, 20.498], [8.485, 3.773, 20.467], [1.739, 1.387, 22.922], [7.006, 0.161, 17.406], [8.736, 2.86, 24.319], [7.099, 6.433, 19.147], [6.72, 2.643, 20.785], [3.476, 5.163, 21.1], [5.221, 4.004, 20.503], [2.013, 2.266, 19.124], [1.737, 2.859, 24.316], [6.996, 9.406, 24.692], [3.088, 1.962, 14.908], [6.068, 6.954, 17.269], [3.492, 6.967, 24.738], [5.106, 6.838, 19.605], [6.492, 4.464, 18.758], [1.97, 3.614, 20.613], [6.954, 1.047, 19.454], [5.343, 3.786, 17.257], [10.489, 1.712, 24.739], [3.49, 5.524, 23.213], [8.741, 6.637, 22.928], [1.843, 8.119, 16.04], [1.546, 9.173, 20.649], [8.739, 1.39, 22.926], [3.105, 6.208, 19.203], [1.39, 5.162, 19.499], [3.494, 9.409, 24.69], [10.494, 6.964, 24.743], [3.927, 0.12, 17.163], [8.807, 9.053, 20.717], [5.248, 9.358, 22.733], [5.24, 1.386, 22.929], [6.973, 5.27, 21.072], [8.743, 8.11, 24.316], [6.99, 5.522, 23.217], [10.45, 3.157, 20.718], [3.85, 7.816, 15.611], [3.49, 0.273, 23.212], [6.98, 4.155, 24.693], [1.746, 9.358, 22.729], [4.245, 5.095, 16.001], [5.236, 2.861, 24.318], [6.713, 4.622, 15.939], [6.011, 9.304, 12.089], [5.052, 8.642, 20.692], [8.731, 4.11, 22.735], [6.994, 6.963, 24.744], [1.737, 4.108, 22.732], [3.542, 0.928, 19.339], [10.482, 4.155, 24.689], [3.485, 4.158, 24.69], [10.464, 0.062, 21.105], [7.555, 9.642, 13.509], [0.34, 1.978, 14.91], [1.759, 9.754, 10.703], [3.408, 10.366, 21.113], [8.978, 9.343, 17.245], [6.298, 6.888, 14.416], [0.037, 1.372, 19.162], [7.112, 7.956, 20.563], [10.486, 5.278, 17.66], [0.134, 3.112, 17.343], [5.285, 10.075, 19.422], [8.427, 2.58, 15.87], [1.796, 1.117, 14.228], [1.853, 9.998, 14.953], [7.444, 5.908, 12.571], [3.082, 7.874, 20.419], [5.21, 6.612, 15.761], [5.282, 2.009, 18.459], [9.304, 5.069, 15.763], [1.814, 10.233, 19.015], [2.022, 6.772, 17.513], [0.184, 5.704, 12.667], [5.806, 10.121, 14.98], [5.5, 0.557, 16.435], [0.154, 8.714, 17.079], [3.992, 4.456, 18.673]]}, "structure_after_r2SCAN": {"cell_angstrom": [10.5, 10.5, 30.0], "elements": "O Si O O Si O O O Si O O O Si Si O O Si O O Si Si Si O O O O O O O Si Si O O Si O Si Si O Si O O O O O O O Si O O Si O Si O Si O Si O O O Si O O O Si O O Si Si O O O O O O Hf O O Hf O Hf O Hf O O Hf O O O O O O Hf O O Hf Hf O O Hf O Hf O O O O O O Hf Hf Hf O Hf O Hf Hf O Hf O O O O Hf O O O Hf Hf O O Hf O O O Hf O O Hf O O O Hf O O O Tb O O O W O Tb O Tb O O O W O Tb O W O O O O O O W O O", "tags": "11101001111001111000000001101101110011010000100011111010011010010000101122212222121121212211212111112211211111222112112211221221122212111222122111111111111111111111111111", "positions_angstrom": [[8.879, 7.388, 13.262], [10.475, 7.063, 13.286], [5.964, 6.146, 9.111], [5.727, 4.44, 7.344], [0.582, 8.633, 10.896], [9.86, 3.636, 5.944], [4.069, 10.345, 7.683], [8.834, 5.344, 10.848], [10.014, 1.953, 16.212], [6.761, 3.773, 9.622], [5.684, 2.01, 15.735], [3.89, 1.062, 5.34], [5.192, 7.603, 6.128], [5.841, 8.027, 11.086], [0.859, 4.744, 10.108], [3.155, 5.887, 9.289], [1.527, 6.025, 9.33], [2.062, 2.992, 5.693], [9.553, 6.292, 6.102], [6.739, 4.906, 8.502], [4.602, 10.347, 6.138], [10.162, 10.208, 6.57], [0.714, 2.523, 7.88], [4.682, 3.587, 5.256], [3.867, 2.398, 7.599], [7.997, 3.682, 13.562], [2.134, 1.065, 12.361], [0.279, 1.008, 5.773], [8.728, 2.01, 9.145], [8.451, 8.587, 9.412], [3.622, 2.554, 5.979], [9.601, 9.182, 10.45], [4.638, 8.074, 9.971], [8.234, 3.942, 15.23], [6.201, 0.14, 6.305], [4.479, 6.776, 8.972], [10.214, 4.716, 11.309], [0.669, 1.515, 10.256], [4.22, 1.172, 8.625], [3.291, 1.194, 9.935], [7.399, 4.626, 5.368], [4.439, 8.884, 5.43], [8.222, 4.952, 7.815], [5.248, 6.187, 5.334], [5.83, 1.405, 9.183], [1.017, 6.368, 7.81], [5.783, 4.693, 5.752], [9.318, 7.638, 8.438], [9.897, 3.19, 11.895], [8.565, 2.424, 12.508], [5.665, 6.613, 11.822], [1.988, 0.752, 10.75], [0.833, 7.069, 14.691], [8.778, 4.847, 6.269], [7.386, 7.904, 10.398], [7.301, 9.563, 6.808], [8.658, 9.953, 6.029], [9.956, 0.472, 16.857], [0.605, 8.36, 12.489], [10.303, 7.266, 7.194], [7.401, 2.132, 11.384], [10.142, 0.188, 8.124], [4.367, 7.405, 7.499], [7.178, 2.223, 9.768], [7.586, 9.566, 8.41], [0.325, 8.695, 6.54], [10.347, 1.604, 8.892], [0.586, 2.57, 6.265], [8.764, 0.992, 13.197], [6.732, 8.081, 6.405], [8.446, 7.619, 17.915], [1.051, 7.298, 10.182], [8.893, 9.04, 22.593], [5.394, 6.317, 22.792], [1.894, 7.791, 24.178], [9.061, 5.089, 19.086], [3.635, 1.396, 24.602], [10.64, -0.045, 23.072], [5.387, 3.788, 22.596], [10.64, 5.204, 23.079], [3.982, 2.247, 20.607], [5.396, 7.791, 24.183], [8.642, 2.038, 18.945], [8.919, 9.942, 18.928], [7.141, -0.047, 23.079], [8.504, 9.021, 15.459], [7.139, 1.393, 24.607], [7.371, -0.274, 21.012], [10.644, 9.086, 24.545], [1.891, 6.317, 22.79], [10.608, 7.697, 20.302], [8.624, 3.502, 20.319], [1.89, 1.067, 22.786], [7.178, -0.099, 17.271], [8.888, 2.54, 24.183], [7.233, 6.166, 18.997], [6.871, 2.356, 20.659], [3.622, 4.87, 20.968], [5.372, 3.719, 20.375], [2.175, 1.993, 18.978], [1.888, 2.539, 24.18], [7.147, 9.087, 24.556], [3.237, 1.808, 14.85], [6.128, 6.739, 17.187], [3.643, 6.647, 24.602], [5.259, 6.528, 19.525], [6.638, 4.182, 18.638], [2.122, 3.335, 20.464], [7.105, 0.77, 19.332], [5.476, 3.541, 17.124], [10.64, 1.392, 24.603], [3.641, 5.204, 23.077], [8.892, 6.318, 22.791], [1.964, 7.96, 15.96], [1.702, 8.893, 20.502], [8.89, 1.07, 22.79], [3.258, 5.942, 19.072], [1.554, 4.895, 19.371], [3.646, 9.089, 24.554], [10.645, 6.645, 24.606], [4.06, -0.114, 17.021], [8.965, 8.77, 20.575], [5.399, 9.038, 22.597], [5.391, 1.066, 22.793], [7.124, 4.978, 20.944], [8.894, 7.791, 24.18], [7.14, 5.202, 23.08], [10.598, 2.898, 20.569], [3.954, 7.622, 15.501], [3.64, -0.047, 23.076], [7.131, 3.835, 24.557], [1.897, 9.038, 22.593], [4.364, 4.859, 15.865], [5.388, 2.541, 24.182], [6.844, 4.437, 15.886], [6.049, 9.288, 12.049], [5.214, 8.356, 20.559], [8.882, 3.79, 22.599], [7.145, 6.643, 24.608], [1.888, 3.788, 22.596], [3.694, 0.648, 19.196], [10.633, 3.835, 24.553], [3.636, 3.838, 24.554], [10.618, -0.232, 20.97], [7.719, 9.545, 13.362], [0.466, 1.82, 14.834], [1.749, 9.692, 10.574], [3.565, 10.077, 20.972], [9.078, 9.124, 17.106], [6.399, 6.653, 14.341], [0.185, 1.107, 19.029], [7.276, 7.666, 20.416], [10.634, 5.105, 17.533], [0.253, 2.914, 17.258], [5.434, 9.775, 19.266], [8.55, 2.424, 15.761], [1.931, 0.964, 14.191], [1.984, 9.837, 14.898], [7.48, 5.811, 12.444], [3.237, 7.592, 20.292], [5.29, 6.399, 15.666], [5.448, 1.727, 18.314], [9.43, 4.913, 15.648], [1.983, 9.946, 18.864], [2.163, 6.586, 17.416], [0.281, 5.627, 12.575], [5.948, 9.91, 14.863], [5.652, 0.326, 16.325], [0.27, 8.529, 16.987], [4.132, 4.182, 18.538]]}, "notes_on_the_results": {"known_limit": "Where our DFT code holds a lanthanide's 4f shell in the core, it uses pslibrary's PAW files with an added f projector. That projector was set by agreement with VASP, so a repeat in VASP isn't wholly independent. "}, "run_times": ["melt and quench of 2 cells with the learned potential PET-MAD, 64 runs (170 atoms): 2,822 to 5,839 s each on 4 vCPUs (AMD EPYC, Intel Xeon).", "r²SCAN relaxation in our DFT code, 128 runs (170 atoms): 163 to 1,241 s each on 16 vCPUs (AMD EPYC, Intel Xeon).", "HSE06 single point in our DFT code, 3 runs (170 atoms): 606 to 1,069 s each on 16 vCPUs (AMD EPYC, Intel Xeon)."]}